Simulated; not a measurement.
{"formula": "Na4CeY3Se8", "space_group": "R-3m", "property": "a calculation that gave no result", "of": {"calculation": "an absorption spectrum", "settings": {"gap": "HSE06", "wavelength": 589, "thickness": 500}}, "method": {"name": "an absorption spectrum, for the crystal as relaxed in r²SCAN+rVV10", "program": "dft"}, "notes": ["The remaining notes are on the crystal's structure and ground state.", "r²SCAN leaves the 4f electron of trivalent Ce at the Fermi level, which can make an insulator a metal. A partly filled 4f shell has several states in r²SCAN, and a calculation can end in one that is up to 0.1 eV per atom above the lowest.", "Beside the open 4f shell of trivalent Ce, Eu or Yb, the gap in r²SCAN+rVV10 usually opens at the 4f levels, and was 4 to 8 times too narrow in our tests on five oxides.", "r²SCAN+rVV10 can choose the wrong magnetic order, or give one to a crystal that really has none."], "caution": "The crystal's structure or ground state is in some doubt; see the notes after the results.", "structure": {"cell": {"a": 8.321, "c": 20.585}, "sites": [["Na", "3a", 0, 0, 0], ["Na", "9e", 0.5, 0, 0], ["Ce", "3b", 0, 0, 0.5], ["Y", "9d", 0.5, 0, 0.5], ["Se", "6c", 0, 0, 0.2441], ["Se", "18h", 0.1625, 0.8375, 0.0881]], "relaxed_in": "r²SCAN+rVV10", "starting_structure": "a calculated one from the Alexandria database"}, "ground_state": {"method": "r²SCAN+rVV10", "program": "dft", "energy_above_hull_meV_per_atom": 5, "magnetic_order": "antiferromagnetic", "kind_of_order_is_decided_in_this_method": false}, "notes_on_the_results": {"notes": ["It was stopped before it finished.", "The remaining notes are on the crystal's structure and ground state.", "The magnetic order is undecided, since the states that were compared may fill their orbitals differently."]}, "run_times": {"this_calculation": ["r²SCAN+rVV10 single point with independent-particle optics, unfinished (32 atoms, 64 k-points, 202 empty bands, spin-polarised): 5.0 h on 16 vCPUs (Intel Xeon)."]}}